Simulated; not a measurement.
{"formula": "NiPd14Sb", "space_group": "Amm2", "property": "orbital make-up of the electronic states", "method": {"name": "r²SCAN, with Löwdin's projections of the states", "program": "our DFT code", "known_error": "In our tests on 61 crystals, our DFT code and VASP agreed within 0.05 eV on a centre and 1 point on a share nine times in ten, but another choice of orbitals often changes a share by 10 to 60% of itself, and typically moves a centre by 0.1 eV, or by 0.3 for an early metal's d and 0.7 for a metal's p."}, "notes": ["Our DFT code projects the states on free atoms' orbitals, made orthogonal by Löwdin's method, and our own script averages over energy, so counts and shares are approximate.", "A shell's centre is the mean energy of the middle 80% of its filled states, over all its element's atoms, and its marks are the means around their 10% and 90% points. Its count includes its share of the bonds, so a formally empty shell has one too.", "Energies are from the Fermi level, and states are counted down to −12 eV, or −17 for Sb 5s and Sb 5p. A shell may have gaps between its marks, so its centre is a mean and needn't be a level. Weight in a distant band can pull a mark far out, and the centre too.", "Densities of states are of both spins, and are converged to about 5%, except beside narrow peaks and in dips. Those at the Fermi level are averaged over about 0.1 eV, so beside a steep edge they take in its tail.", "The rest of the states lies in shells that aren't named, such as most elements' outer s, or in no orbital, as between the atoms. Most metals' empty p shells aren't projected on, so their neighbours' counts and shares take in part of that weight.", "These states are calculated without spin–orbit coupling, which would split Sb 5p.", "The remaining notes are on the crystal's structure and ground state.", "r²SCAN can give a metal moments that are too large, or that the real one lacks, and can choose the wrong order."], "values": {"filled_shells": {"Ni 3d": {"electrons_per_atom": 8.7, "centre_eV": -2.15, "lower_mark_eV": -4.0, "upper_mark_eV": -0.7}, "Pd 4d": {"electrons_per_atom": 9.3, "centre_eV": -2.56, "lower_mark_eV": -4.6, "upper_mark_eV": -0.5}, "Sb 5s": {"electrons_per_atom": 1.5, "centre_eV": -10.45, "lower_mark_eV": -11.4, "upper_mark_eV": -2.5}, "Sb 5p": {"electrons_per_atom": 3.1, "centre_eV": -5.08, "lower_mark_eV": -6.5, "upper_mark_eV": -1.7}}, "states_at_the_fermi_level_per_eV_per_atom": 1.08, "mean_states_per_eV_per_atom_in_ranges_from_the_fermi_level": {"−1.5 to 0 eV": 1.71, "−0.3 to 0 eV": 1.57, "0 to 0.3 eV": 0.83, "0 to 1.5 eV": 0.44}, "shares_at_the_fermi_level_percent": {"Pd 4d": 87, "Ni 3d": 5, "Sb 5p": 1, "Sb 5s": 1, "the rest": 6}, "states_at_the_fermi_level_per_eV_per_atom_of_its_element": {"Ni 3d": 0.95, "Pd 4d": 1.07, "Sb 5s": 0.09, "Sb 5p": 0.24}}, "structure": {"cell": {"a": 9.04, "b": 5.617, "c": 9.483}, "sites": [["Ni", "2a", 0, 0, 0], ["Pd", "2b", 0.5, 0, 0.1357], ["Pd", "2b", 0.5, 0, 0.6372], ["Pd", "4c", 0.2506, 0, 0.8129], ["Pd", "4c", 0.2538, 0, 0.3108], ["Pd", "4d", 0, 0.2507, 0.247], ["Pd", "4e", 0.5, 0.2497, 0.8877], ["Pd", "8f", 0.2415, 0.2477, 0.0604], ["Sb", "2a", 0, 0, 0.4902]], "relaxed_in": "r²SCAN", "starting_structure": "a calculated one from the Alexandria database"}, "ground_state": {"method": "r²SCAN", "program": "our DFT code", "energy_above_hull_meV_per_atom": 41, "magnetic_order": "ferromagnetic"}, "notes_on_the_results": {"notes": ["Within 1.5 eV of the Fermi level the density of states, per eV and atom and averaged over about 0.1 eV, is highest (1.84) at −0.40 eV. Within 1.5 eV of the Fermi level it is lowest (0.26) at the upper end of that range."]}, "run_times": {"this_property": ["Our DFT code, r²SCAN single point with density of states (16 atoms, 256 k-points, 1,568-point k-mesh for the density of states, spin-polarised): 11 min on 16 vCPUs (Intel Xeon)."]}}